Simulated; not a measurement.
{"formula": "Ta6Fe7", "space_group": "R-3m", "property": "surface energy and work function", "of": {"face": "(0 1 -1 2)", "termination": "half a plane of Fe, with Ta at 0.39 Å, Fe at 0.75 Å and Ta2Fe2 at 1.29 Å beneath it as cut"}, "method": {"name": "r²SCAN on a slab", "program": "dft", "known_error": "In our r²SCAN tests on four faces of Fe and Ni, work functions were 0.25 to 1.0 eV too low, and Fe's mean surface energy matched measurement; other magnets' are untested."}, "notes": ["The slab was started in the crystal's magnetic order, and no other was tried at the face.", "The surface stress is rough: in our test on one face of a metal, it went from 0.8 to 1.9 N/m with the mesh and the thickness.", "The moments are sizes, for each element's outermost atoms, however deep those lie. Each is within a sphere whose radius is about 0.4 of its atom's shortest bond, so a change in that bond at the face changes the value by that alone.", "The cut leaves half of one plane on each side, and a face that ends in a whole plane can have very different values.", "The cut breaks 28.3 Ta–Fe (2.72 to 2.93 Å), 19.6 Ta–Ta (2.58 to 3.12 Å) and 15.2 Fe–Fe (2.46 Å) bonds per nm², for the two new faces together.", "The slab is bare and stoichiometric. A learned potential (PET-OMat) chose its cut and starting positions, from which r²SCAN relaxed it. A reconstruction may have been missed, and no other thickness was tried.", "The values leave out spin–orbit coupling.", "The remaining notes are on the crystal's structure and ground state.", "r²SCAN can give a metal moments that are too large, or that the real one lacks, and can choose the wrong order."], "structure": {"cell": {"a": 4.891, "c": 26.875}, "sites": [["Ta", "6c", 0, 0, 0.1678], ["Ta", "6c", 0, 0, 0.3482], ["Ta", "6c", 0, 0, 0.452], ["Fe", "3a", 0, 0, 0], ["Fe", "18h", 0.1674, 0.8326, 0.9254]], "relaxed_in": "r²SCAN", "starting_structure": "a calculated one from the Materials Project", "slab": {"atoms": 78, "thickness_A": 12.1, "surface_cell": {"a": 4.89, "b": 18.79, "gamma": 90.0}}}, "values": {"surface_energy_J_per_m2": 2.97, "work_function_eV": 4.23, "tensile_surface_stress_averaged_over_directions_N_per_m": 2.5, "outer_atoms_move_out_from_slab_middle_A": {"Fe": -0.11}, "moment_within_spheres_of_topmost_atoms_μB": {"Fe": 2.97}, "their_moment_within_spheres_in_the_crystal_μB": {"Fe": 2.6}}, "ground_state": {"method": "r²SCAN", "program": "dft", "energy_above_hull_meV_per_atom": 0, "magnetic_order": "antiferromagnetic"}, "notes_on_the_results": {"notes": ["Another cut of this face gives 2.98 J/m², as the mean of its two sides."]}, "run_times": {"this_property": ["The learned potential PET-OMat, first guess at the structure, which DFT may not use (26 atoms): 10 s on 4 vCPUs (AMD EPYC).", "The learned potential PET-OMat, screening and relaxations of candidate slabs, 3 runs (at most 96 atoms): from 65 s (1 face) to 2.1 min (5 faces) on 16 vCPUs (AMD EPYC), summing to 4.5 min.", "r²SCAN relaxation in a fixed cell, 6 runs (spin-polarised, cell with vacuum): from 66 s (26 atoms, 64 k-points, 5 steps) to 10 min (78 atoms, 16 k-points, 7 steps) on 16 vCPUs (AMD EPYC), summing to 36 min.", "r²SCAN single point, 9 runs (spin-polarised): from 61 s (26 atoms, 144 k-points, cell with vacuum) to 8.9 min (78 atoms, 36 k-points, cell with vacuum) on 16 vCPUs (AMD EPYC), summing to 41 min.", "Together these used 22 vCPU-hours.", "These runs were for 6 cuts of its faces together."]}}